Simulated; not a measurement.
{"formula": "Rb2Tl2CdBr6", "space_group": "C2/m", "property": "orbital make-up of the electronic states", "method": {"name": "r²SCAN+rVV10, with Löwdin's projections of the states", "program": "our DFT code", "known_error": "In our tests on 61 crystals, our DFT code and VASP agreed within 0.05 eV on a centre and 1 point on a share nine times in ten, but another choice of orbitals often changes a share by 10 to 60% of itself, and typically moves a centre by 0.1 eV, or by 0.3 for an early metal's d and 0.7 for a metal's p."}, "notes": ["Our DFT code projects the states on free atoms' orbitals, made orthogonal by Löwdin's method, and our own script averages over energy, so counts and shares are approximate.", "A shell's centre is the mean energy of the middle 80% of its filled states, over all its element's atoms, and its marks are the means around their 10% and 90% points. Its count includes its share of the bonds, so a formally empty shell has one too.", "In our tests against measurement (in arXiv:1505.05245 and arXiv:2007.11150), r²SCAN put the d states of Zn and Cd 1.6 to 3.2 eV too high.", "Energies are from the valence-band top, and states are counted down to −17 eV. A shell may have gaps between its marks, so its centre is a mean and needn't be a level. Weight in a distant band can pull a mark far out, and the centre too.", "The shares of the highest filled and the lowest empty state are means over any states that are degenerate with them. Those within 0.3 eV can differ, since a flatter band nearby can outweigh that state.", "These states are calculated without spin–orbit coupling, which would split Br 4p, Rb 4p and Tl 6p.", "The remaining notes are on the crystal's structure and ground state.", "Without spin–orbit coupling, the gap in r²SCAN+rVV10 of a halide of Tl or Pb is typically about 10% too narrow.", "With spin–orbit coupling a gap in r²SCAN+rVV10 is usually too narrow, so it needn't be nearer the real one than the gap without."], "caution": "Some of these results are doubtful; see the notes after them.", "structure": {"cell": {"a": 8.452, "b": 13.449, "c": 7.582, "beta": 110.38}, "sites": [["Rb", "4g", 0, 0.3431, 0], ["Tl", "4h", 0, 0.1848, 0.5], ["Cd", "2a", 0, 0, 0], ["Br", "4i", 0.1867, 0, 0.7584], ["Br", "8j", 0.2175, 0.1443, 0.2269]], "relaxed_in": "r²SCAN+rVV10", "starting_structure": "a calculated one from the Alexandria database"}, "values": {"filled_shells": {"Rb 4p": {"electrons_per_atom": 6.0, "centre_eV": -9.7, "lower_mark_eV": -9.8, "upper_mark_eV": -9.6}, "Tl 6s": {"electrons_per_atom": 1.9, "centre_eV": -3.57, "lower_mark_eV": -4.6, "upper_mark_eV": -0.3}, "Tl 6p": {"electrons_per_atom": 0.8, "centre_eV": null, "lower_mark_eV": null, "upper_mark_eV": -1.2}, "Cd 4d": {"electrons_per_atom": 10.0, "centre_eV": -7.4, "lower_mark_eV": -7.5, "upper_mark_eV": -7.3}, "Br 4p": {"electrons_per_atom": 5.6, "centre_eV": -1.52, "lower_mark_eV": -3.1, "upper_mark_eV": -0.7}}, "shares_within_0.3_eV_of_the_valence_band_top_percent": {"Br 4p": 74, "Tl 6s": 23, "Cd 4d": 1, "Tl 6p": 1, "the rest": 1}, "shares_within_0.3_eV_of_the_conduction_band_bottom_percent": {"Tl 6p": 35, "Br 4p": 16, "Tl 6s": 1, "the rest": 49}, "shares_of_the_highest_filled_state_percent": {"Br 4p": 74, "Tl 6s": 24, "Cd 4d": 1, "the rest": 1}, "shares_of_the_lowest_empty_state_percent": {"Tl 6p": 40, "Br 4p": 12, "the rest": 48}}, "ground_state": {"method": "r²SCAN+rVV10", "program": "our DFT code", "energy_above_hull_meV_per_atom": 62, "magnetic_order": "none"}, "notes_on_the_results": {"notes": ["Part of Tl 6p lies far down, among the s bands, which pull its lower mark down to −13.9 eV, and can pull its centre too, which comes out at −3.95 eV, so neither is given as a value.", "The highest energy at which Rb 4p holds most of the states is −9.60 eV, and the next band begins 2.10 eV above that.", "The rest of the states lies in shells that aren't named, such as most elements' outer s, or in no orbital, as between the atoms. At the conduction-band bottom it is so large that the named shells are a poor description. Most metals' empty p shells aren't projected on, so their neighbours' counts and shares take in part of that weight."]}, "run_times": {"this_property": ["Our DFT code, r²SCAN+rVV10 single point with density of states (11 atoms, 4×4×4 k-mesh, 8×8×8 k-mesh for the density of states): 30 s on 16 vCPUs (Intel Xeon)."]}}